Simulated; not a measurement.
{"step": "CH3NCH2CHN(CH3)CH3* → CH3NCH2CHN(CH2)CH3* + H*", "face": "NiSi(111)", "about": "Part of a network of reactions for the thermal atomic layer deposition of NiSi on itself. The slab was cut from the crystal at rev-vdW-DF2's lattice (a = 5.156, b = 3.364, c = 5.600 Å), and is 8.2 Å thick, with its lowest 57% of atoms held and Ni and Si outermost. In rev-vdW-DF2 it had the lowest surface energy, by only 1 to 3%, of 39 endings of 9 low-index faces that aren't polar, each in its smallest cell, at chemical potentials midway between those of the film's equilibria with its two neighbouring solids. In rev-vdW-DF2's tests of this slab with Cl, CO and an adatom, a finer k-mesh than the energies' moved an energy of adsorption by up to 0.01 eV (0.8%), a wider cell (where the site was the same) by 0.009 eV (0.7%), and more held layers by 0.03 eV (2.3%), where the percentages are of those energies' mean size.", "method": "Plane-wave PAW DFT in our DFT code. rev-vdW-DF2 made the structures and vibrations, from starts that learned potentials proposed, and r²SCAN+rVV10, optB88-vdW and RPBE are single points on those structures. optB88-vdW is close kin to rev-vdW-DF2, so their agreement shows little, and RPBE has no dispersion, so it binds large fragments too weakly. A star marks what is adsorbed. Each fragment is alone in its cell on a clean face, where a film that grows is crowded and rough. Energies are electronic, with no zero-point energy unless they say so. The slab is Ni42Si48, with its lowest 51 atoms held, in a cell of 1.16 nm² by 25 Å, with a dipole correction. Its k-mesh is 2×2 shifted for structures and 3×3 shifted for energies, which are extrapolated from a Gaussian smearing of 0.2 eV. Each energy had a search for lower electronic states. rev-vdW-DF2's also tested for a magnet, and the other methods have spin only where it found one. Wavenumbers are with the slab held still, so by the reduced mass the stretch of a bond to one of its atoms is too low, by up to about half where that atom is much the lighter. Reactants and products are each at their lowest found, and apart, from runs that aren't among those timed here. Atoms count as bonded within 1.22 times the sum of their covalent radii plus 0.1 Å, and hollows of different stacking aren't told apart.", "search": "The learned potential PET-MAD began 18 scans and 40 guesses with the bonds half made, and refined the lowest, which it also tried at 24 other places. Another learned potential climbed from 32 copies of the lowest tops. DFT tried 3 of the lowest paths, and a lower one may exist. Moves between sites and conformers are taken to be faster than the step. One calculator jumped between all these structures, which is the likely cause of any warning on its trajectory's energy.", "known_errors": ["Against 15 barriers of small molecules on Ru, Rh, Ir and NiAl, derived from measurements (three are those of functionals that match molecular beams, one of them RPBE), the mean absolute error was 0.41 eV (46% of the mean size) in rev-vdW-DF2, 0.50 (55%) in r²SCAN+rVV10, 0.35 (39%) in optB88-vdW and 0.16 (18%) in RPBE. On average rev-vdW-DF2 put the 7 from the gas 0.56 eV (77%) too low, the 5 splittings on the surface 0.29 eV (31%) too low and the 3 recombinations 0.28 eV (22%) too high. In rev-vdW-DF2, 29 differences between them of over 0.2 eV (0.87 on average) were 58% off, and 86% had the right sign. So rev-vdW-DF2 missed our pass mark (0.2 eV and 25%, with differences under 50% off and 85% right in sign). RPBE met it. Trends between faces are barely tested. No measured case had a halogen, a precursor or a large ligand, or was on Mo or a silicide.", "A random 162 steps were searched again on PET-MAD alone, about three times as hard and from another seed. In rev-vdW-DF2 its top was over 0.1 eV lower (about 14% of a typical barrier) in 24, and that much higher in 11. Only 10 of the lower ones were converged saddles that lead to the products, and those were at most 0.5 eV lower.", "As a test of the program alone, VASP made r²SCAN+rVV10 single points on the same structures for 1099 steps of smaller fragments without spin. Its barriers differed from our DFT code's by a mean 0.004 eV (0.6% of their mean size), and by at most 0.03."], "outcome": "The top is a saddle that was converged on DFT's forces, with a negative curvature along its mode. DFT relaxations from its two sides gave the structures before and after it. Those could stop at 0.05 eV/Å, so either may be a shelf and no true minimum.", "top_above_the_reactants_eV": {"rev-vdW-DF2": 1.15, "r²SCAN+rVV10": 1.2, "optB88-vdW": 1.14, "RPBE": 0.98, "range": "0.22 eV, 20% of their mean size (0.06 eV without RPBE)"}, "reaction_energy_eV": {"rev-vdW-DF2": -0.17, "r²SCAN+rVV10": -0.33, "optB88-vdW": -0.15, "RPBE": -0.2, "range": "0.18 eV, 85% of their mean size (0.18 eV without RPBE)", "signs": "agree"}, "rates": {"about": "By transition-state theory, at kT/h over the highest in free energy of the top and the two sides, with no tunnelling, diffusion or count of equivalent paths. Where two fragments meet, a constant is per site, and is to be multiplied by both coverages. The adsorbate's atoms vibrate harmonically on a rigid slab, with imaginary modes and those under 50 cm⁻¹ raised to that, which understates the entropy of what is loosely bound.", "°C": [200, 300, 400], "forward": {"rev-vdW-DF2_zero_point_change_to_the_top_eV": -0.18, "rev-vdW-DF2_prefactor_over_the_top_at_300_°C_per_s": "4.0e+13", "log10_rate_constant_per_s": {"rev-vdW-DF2": [3.2, 5.1, 6.5], "r²SCAN+rVV10": [2.6, 4.6, 6.0], "optB88-vdW": [3.3, 5.2, 6.5], "RPBE": [5.0, 6.6, 7.7], "range": [2.4, 2.0, 1.7], "range_without_RPBE": [0.7, 0.6, 0.5]}}, "backward": {"rev-vdW-DF2_zero_point_change_to_the_top_eV": -0.05, "rev-vdW-DF2_prefactor_over_the_top_at_300_°C_per_s": "5.9e+13", "log10_rate_constant_per_s": {"rev-vdW-DF2": [0.2, 2.6, 4.3], "r²SCAN+rVV10": [-2.1, 0.7, 2.7], "optB88-vdW": [0.5, 2.9, 4.5], "RPBE": [1.6, 3.8, 5.3], "range": [3.7, 3.1, 2.6], "range_without_RPBE": [2.6, 2.2, 1.8]}}}, "in_rev-vdW-DF2": {"apart": {"CH3NCH2CHN(CH3)CH3*": "N to 1 Si (×2); C to 1 Si", "CH3NCH2CHN(CH2)CH3*": "C to 1 Si (×2); N to 1 Ni; N to 1 Si", "H*": "H to 1 Si"}, "along_the_path": {"before": {"eV_against_the_top_on_the_structures_mesh": -0.56, "parting_C12–H15_Å": 1.11, "bonded": "N to 1 Si; C to 1 Si"}, "top": {"eV_against_the_top_on_the_structures_mesh": 0.0, "parting_C12–H15_Å": 1.79, "bonded": "N to 1 Si; C to 1 Si; H to 1 Si"}, "after": {"eV_against_the_top_on_the_structures_mesh": -0.16, "parting_C12–H15_Å": 2.81, "bonded": "N to 1 Si; C to 1 Si; H to 1 Si"}}, "at_the_top": {"bonds_to_the_slab_Å": {"N5–Si(s)": [1.75], "C9–Si(s)": [2.01], "H15–Si(s)": [1.57]}, "own_bonds_Å": {"C1–N5": 1.46, "N5–C6": 1.45, "C6–C9": 1.56, "C9–N11": 1.48, "N11–C12": 1.32, "N11–C16": 1.47}, "bader_charge_e": -1.41, "bader_charges_e": {"C1": 0.35, "N5": -1.42, "C6": 0.36, "C9": -0.24, "N11": -1.1, "C12": 0.54, "C16": 0.31}, "work_function_eV": {"clean": 4.92, "with_it": 3.44}, "largest_move_of_a_slab_atom_Å": 0.26, "wavenumbers_cm-1": "323i 74 82 101 126 142 176 180 232 269 281 306 378 400 449 509 520 588 640 765 812 882 884 957 967 991 1066 1082 1096 1100 1153 1180 1227 1298 1304 1344 1370 1397 1401 1413 1421 1430 1444 1454 1509 1651 2851 2864 2896 2908 2926 2949 2992 3008 3043 3053 3159", "structure_Å": "C1 0.00 0.00 2.46; H2 -1.09 -0.17 2.54; H3 0.43 0.07 3.47; H4 0.14 0.97 1.96; N5 0.66 -1.05 1.69; C6 0.70 -2.36 2.32; H7 0.61 -2.22 3.42; H8 1.70 -2.80 2.13; C9 -0.38 -3.37 1.84; H10 -1.39 -2.97 2.02; N11 -0.27 -4.62 2.61; C12 -1.27 -5.49 2.64; H13 -1.22 -6.31 3.36; H14 -2.24 -5.20 2.22; H15 -0.92 -6.79 1.46; C16 1.03 -5.05 3.13; H17 1.76 -5.09 2.30; H18 0.93 -6.05 3.57; H19 1.39 -4.35 3.90; Si(s) 1.28 -0.84 0.06; Si(s) -0.14 -3.71 -0.12; Si(s) -0.37 -7.04 0.01"}}, "run_times": ["a search for a fragment's poses with the learned potential PET-MAD (109 atoms): 817 s on 16 vCPUs (Intel Xeon).", "a search for a step's saddles with the learned potential PET-MAD (109 atoms): 1,095 s on 16 vCPUs (AMD EPYC).", "rev-vdW-DF2 search for a saddle and its ends in our DFT code, with the learned potential PET-MAD choosing the steps, 2 runs (109 atoms): 346 to 636 s each on 16 vCPUs (AMD EPYC).", "rev-vdW-DF2 relaxation of a slab in our DFT code (90 atoms): 40 s on 16 vCPUs (AMD EPYC).", "rev-vdW-DF2 single point on a slab in our DFT code, with a search for lower electronic states, 3 runs (90 to 109 atoms): 27 to 287 s each on 16 vCPUs (AMD EPYC).", "r²SCAN+rVV10 single point on a slab in our DFT code, with a search for lower electronic states, 2 runs (90 to 109 atoms): 126 to 168 s each on 16 vCPUs (AMD EPYC).", "optB88-vdW single point on a slab in our DFT code, with a search for lower electronic states, 2 runs (90 to 109 atoms): 44 to 102 s each on 16 vCPUs (AMD EPYC).", "RPBE single point on a slab in our DFT code, with a search for lower electronic states, 2 runs (90 to 109 atoms): 29 to 47 s each on 16 vCPUs (AMD EPYC).", "searches for saddles and their ends with a learned potential, and not DFT (109 atoms): 24 s on one shared H100.", "rev-vdW-DF2 force constants of an adsorbate by finite differences in our DFT code, 4 runs (109 atoms): 380 to 570 s each on 16 vCPUs (AMD EPYC)."]}